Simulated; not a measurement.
{"formula": "Y6WO12", "space_group": "R-3", "property": "Raman spectrum", "method": {"name": "harmonic modes at Γ, from force constants, Born charges and Raman tensors by perturbation theory in r²SCAN, with Placzek's formula for a powder's areas at 532 nm and 300 K, off resonance", "program": "The DFT code, with our own scripts for the modes, their symmetries and their areas", "known_error": "In our tests on 40 insulators, half of 110 measured Raman lines were met within 1.4%, and nine in ten within 7%; the line of largest area was the one that is measured strongest in 8 of 10 crystals (whose spectra we took from memory), and no efficiency was set against a measured one."}, "notes": ["Strongest means of largest area. Widths aren't calculated, and a narrow line may stand taller.", "The values leave out spin–orbit coupling.", "The remaining notes are on the crystal's structure and ground state.", "In a wide-gap oxide of Ti, V, Nb, Ta, Mo or W, the gap in r²SCAN is typically 0 to 15% below the measured edge of absorption, by our tests."], "structure": {"cell": {"a": 9.762, "c": 9.323}, "sites": [["Y", "18f", 0.0419, 0.2546, 0.6439], ["W", "3a", 0, 0, 0], ["O", "18f", 0.0318, 0.2234, 0.4002], ["O", "18f", 0.0377, 0.1825, 0.8878]], "relaxed_in": "r²SCAN", "starting_structure": "a measured one from the Crystallography Open Database"}, "values": {"lines_allowed_by_symmetry": 18, "strongest_line_cm-1": 797, "strongest_line_percent_of_area": 32, "strongest_line_efficiency_1e-9_per_cm_per_sr": 210, "total_efficiency_1e-9_per_cm_per_sr": 650, "lines": [{"frequency_cm-1": 113, "symmetry": "Eg", "area_percent_of_strongest": 12, "kinetic_energy_and_motion": "Y 89%"}, {"frequency_cm-1": 149, "symmetry": "Ag", "area_percent_of_strongest": 1, "kinetic_energy_and_motion": "Y 90%"}, {"frequency_cm-1": 165, "symmetry": "Eg", "area_percent_of_strongest": 14, "kinetic_energy_and_motion": "Y 92%"}, {"frequency_cm-1": 169, "symmetry": "Ag", "area_percent_of_strongest": 1, "kinetic_energy_and_motion": "Y 89%"}, {"frequency_cm-1": 206, "symmetry": "Ag", "area_percent_of_strongest": 3, "kinetic_energy_and_motion": "Y 64%, O 36%"}, {"frequency_cm-1": 213, "symmetry": "Eg", "area_percent_of_strongest": 17, "kinetic_energy_and_motion": "O 78%, Y 22%; turns WO₆ groups"}, {"frequency_cm-1": 268, "symmetry": "Ag", "area_percent_of_strongest": 4, "kinetic_energy_and_motion": "Y 51%, O 49%"}, {"frequency_cm-1": 289, "symmetry": "Eg", "area_percent_of_strongest": 4, "kinetic_energy_and_motion": "Y 74%, O 26%"}, {"frequency_cm-1": 343, "symmetry": "Eg", "area_percent_of_strongest": 27, "kinetic_energy_and_motion": "O 91%; stretches Y–O"}, {"frequency_cm-1": 353, "symmetry": "Ag", "area_percent_of_strongest": 28, "kinetic_energy_and_motion": "O 100%; stretches Y–O"}, {"frequency_cm-1": 391, "symmetry": "Eg", "area_percent_of_strongest": 27, "kinetic_energy_and_motion": "O 89%; stretches Y–O"}, {"frequency_cm-1": 419, "symmetry": "Ag", "area_percent_of_strongest": 17, "kinetic_energy_and_motion": "O 99%; bends WO₆ groups"}, {"frequency_cm-1": 442, "symmetry": "Eg", "area_percent_of_strongest": 27, "kinetic_energy_and_motion": "O 98%; bends WO₆ groups"}, {"frequency_cm-1": 463, "symmetry": "Ag", "area_percent_of_strongest": 9, "kinetic_energy_and_motion": "O 98%; stretches Y–O"}, {"frequency_cm-1": 535, "symmetry": "Ag", "area_percent_of_strongest": 2, "kinetic_energy_and_motion": "O 98%; stretches Y–O"}, {"frequency_cm-1": 579, "symmetry": "Eg", "area_percent_of_strongest": 13, "kinetic_energy_and_motion": "O 100%; stretches Y–O"}, {"frequency_cm-1": 654, "symmetry": "Eg", "area_percent_of_strongest": 4, "kinetic_energy_and_motion": "O 98%; stretches Y–O"}, {"frequency_cm-1": 797, "symmetry": "Ag", "area_percent_of_strongest": 100, "kinetic_energy_and_motion": "O 100%; stretches W–O symmetrically"}], "optical_modes_by_where_symmetry_allows_them": {"Raman": "9Ag + 9Eg", "infrared": "9Au + 9Eu"}, "mean_electronic_permittivity": 4.21}, "ground_state": {"method": "r²SCAN", "program": "dft", "energy_above_hull_meV_per_atom": 0, "magnetic_order": "none"}, "notes_on_the_results": {"notes": ["A separate calculation of its harmonic spectrum, by frozen waves, found no imaginary mode at its own wavevectors."]}, "run_times": {"this_property": ["r²SCAN DFPT Γ-point phonons, permittivity and Born charges with their ground state (19 atoms, 54 k-points, 96-point k-mesh for the field's response in a reduced basis): 3.3 min on 16 vCPUs (AMD EPYC).", "r²SCAN DFPT Raman tensors and χ⁽²⁾ with their ground state (19 atoms, 3×3×3 k-mesh, 4×4×4 k-mesh for the field's response in a reduced basis): 5.5 min on 16 vCPUs (AMD EPYC).", "Together these used 2.3 vCPU-hours."]}}